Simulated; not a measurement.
{"formula": "K2EuSi4O10", "space_group": "P-1", "property": "relaxed structure and formation energy", "method": {"name": "r²SCAN", "program": "dft", "known_error": "On oxides and halides in our tests, it missed measured formation enthalpies by 0.07 eV per atom and volumes by 1% on average. Its competing phases and elements may have used any of our builds. Put on one zero, their energies agreed within 0.13 meV per atom in nine of ten, but about one magnetic run in fifty ended in another state."}, "notes": ["A learned potential took the relaxation's first steps, and DFT finished it. No distortion of lower symmetry was looked for, except any that an order of spins or orbitals brings, so the crystal may be unstable against one.", "The hull is built from a list of measured and predicted phases of these elements, in the same method. Most of those were relaxed by a learned potential and then loosely by DFT, which in a few left the potential's cell as it was.", "A label such as K1 counts that element's sites, in the structure's order.", "Our list of phases has no other structure of this formula, so none was compared.", "r²SCAN can make the volume of a compound of divalent Eu 5% too small.", "Its gap is called direct or indirect in the zone of the magnetic cell, which is twice as large as the crystal's primitive cell and folds its bands. r²SCAN puts europium's filled 4f states too high, so the real gap may be much wider than r²SCAN's.", "r²SCAN can choose the wrong magnetic order, or give one to a crystal that really has none."], "caution": "Some of these results are doubtful; see the notes after them.", "values": {"formation_energy_eV_per_atom": -2.933, "energy_above_hull_meV_per_atom": 0, "cohesive_energy_eV_per_atom": 5.93, "band_gap_eV": 0.19, "gap_is_direct": true, "least_direct_gap_eV": 0.19, "density_g_per_cm3": 3.12, "volume_Å3_per_atom": 15.71, "magnetic_order": "antiferromagnetic", "kind_of_order_is_decided_in_this_method": false, "net_moment_μB_per_formula_unit": 0.0, "dimensions_of_bonding": 3, "is_polar": false, "nearest_neighbours_Å": {"Si–O": 1.58, "Eu–O": 2.36, "K–O": 2.62}, "neighbours": {"K1": "9 O (7 at 2.82 to 3.02 and 2 at 3.40 to 3.46 Å) [1 more O at 3.83 Å]", "K2": "6 O at 2.62 to 3.15 Å", "Eu": "5 O at 2.36 to 2.53 Å [EuO₅ trigonal bipyramid]", "Si1, Si2, Si3 and Si4": "4 O at 1.58 to 1.66 Å [SiO₄ tetrahedron, angles 104 to 114°]", "O1": "2 Si at 1.64 and 1.66 Å (135° apart) and 2 K at 2.87 and 3.46 Å", "O2": "1 Si at 1.59 Å, 2 Eu at 2.43 and 2.53 Å and 1 K at 2.75 Å", "O3 and O5": "2 Si at 1.64 to 1.65 Å (137 to 145° apart) and 2 K at 2.88 to 3.15 Å", "O4": "1 Si at 1.58 Å, 1 Eu at 2.36 Å and 2 K at 2.69 and 2.88 Å", "O6 and O10": "2 Si at 1.64 Å (137 to 144° apart) and 1 K at 2.82 to 2.87 Å", "O7": "2 Si at 1.64 and 1.65 Å (138° apart) and 1 K at 3.40 Å", "O8": "1 Si at 1.58 Å, 1 Eu at 2.36 Å and 1 K at 2.62 Å", "O9": "1 Si at 1.58 Å, 1 Eu at 2.42 Å and 2 K at 2.65 and 3.02 Å"}, "shortest_distances_of_other_pairs_Å": {"Si–Si": 3.04, "K–Si": 3.37, "Eu–Si": 3.45, "K–Eu": 3.6, "Eu–Eu": 3.79}, "lowest_mixture_of_other_formulas": [{"formula": "K2Si4O9", "space_group": "P6_3/m", "share_of_atoms": 0.441, "formation_energy_eV_per_atom": -2.862, "structure_is_from": "the Materials Project"}, {"formula": "EuSiO3", "space_group": "C2/c", "share_of_atoms": 0.294, "formation_energy_eV_per_atom": -3.201, "structure_is_by_analogy": true}, {"formula": "K2Si2O5", "space_group": "P2_1/c", "share_of_atoms": 0.265, "formation_energy_eV_per_atom": -2.738, "structure_is_by_analogy": true}], "energy_above_that_mixture_meV_per_atom": -3}, "structure": {"cell": {"a": 7.097, "b": 8.611, "c": 10.418, "alpha": 104.72, "beta": 99.82, "gamma": 114.15}, "sites": [["K", "2i", 0.1543, 0.3269, 0.0037], ["K", "2i", 0.1988, 0.6761, 0.4273], ["Eu", "2i", 0.2665, 0.2164, 0.5985], ["Si", "2i", 0.1245, 0.8804, 0.7404], ["Si", "2i", 0.2828, 0.6241, 0.8179], ["Si", "2i", 0.3132, 0.1466, 0.2486], ["Si", "2i", 0.4007, 0.8184, 0.1394], ["O", "2i", 0.0716, 0.1324, 0.192], ["O", "2i", 0.0848, 0.9051, 0.5934], ["O", "2i", 0.1441, 0.6927, 0.723], ["O", "2i", 0.1787, 0.4097, 0.7536], ["O", "2i", 0.265, 0.686, 0.9755], ["O", "2i", 0.2763, 0.9393, 0.177], ["O", "2i", 0.3502, 0.0498, 0.8556], ["O", "2i", 0.4146, 0.2283, 0.4124], ["O", "2i", 0.3952, 0.6993, 0.2332], ["O", "2i", 0.4606, 0.2717, 0.1715]], "relaxed_in": "r²SCAN", "before_relaxation": {"source": "a guess, made by putting other elements into another crystal's structure, and relaxing or resizing it with learned potentials", "space_group": "P-1", "cell": {"a": 7.155, "b": 8.57, "c": 10.486, "alpha": 104.48, "beta": 100.28, "gamma": 114.03}, "sites": [["K", "2i", 0.1642, 0.3258, 0.0018], ["K", "2i", 0.2039, 0.6838, 0.4239], ["Eu", "2i", 0.2616, 0.2119, 0.5976], ["Si", "2i", 0.1183, 0.8807, 0.7421], ["Si", "2i", 0.2808, 0.6213, 0.8143], ["Si", "2i", 0.314, 0.1391, 0.2494], ["Si", "2i", 0.4091, 0.8163, 0.1369], ["O", "2i", 0.0751, 0.1257, 0.1916], ["O", "2i", 0.0799, 0.9037, 0.5945], ["O", "2i", 0.1344, 0.6915, 0.727], ["O", "2i", 0.1767, 0.4065, 0.7489], ["O", "2i", 0.2777, 0.6796, 0.9744], ["O", "2i", 0.2821, 0.9347, 0.1704], ["O", "2i", 0.3428, 0.0521, 0.8565], ["O", "2i", 0.4053, 0.2069, 0.4129], ["O", "2i", 0.4051, 0.7021, 0.2349], ["O", "2i", 0.4688, 0.2765, 0.1843]]}}, "notes_on_the_results": {"notes": ["Through its 5 O, Eu shares an edge with 1 Eu, and corners with 5 Si. Through its 4 O, Si1 shares corners with 2 Eu and 3 Si (Si–O–Si 135 to 138°). Through their 4 O, Si2 to Si4 each share corners with 1 Eu and 3 Si (Si–O–Si 135 to 145°). That count leaves out K.", "The formation energy is relative to bcc K, distorted bcc Eu (antiferromagnetic in r²SCAN), diamond Si and O₂ molecules.", "The K₂Si₂O₅ in the mixture lies 4 meV per atom below a measured form, which is in space group Cc (COD 2003026).", "The relaxed crystal is itself among the listed phases, one built by analogy with a form of K₂CaSi₄O₁₀.", "The magnetic order is undecided, since the lowest states are too close to rank with confidence."]}, "run_times": {"relaxation_and_ground_state": ["The learned potential PET-OMat, first guess at the structure, which DFT may not use (34 atoms): 18 s on 4 vCPUs (AMD EPYC).", "r²SCAN single point, 24 runs (spin-polarised): from 23 s (34 atoms, 24 k-points) to 3.3 min (68 atoms, 108 k-points) on 16 vCPUs (Intel Xeon), summing to 28 min.", "r²SCAN relaxation (34 atoms, 96 k-points, spin-polarised, 7 steps): 2.9 min on 16 vCPUs (Intel Xeon).", "r²SCAN single point with band energies, 2 runs (68 atoms, 108 k-points, spin-polarised): 4.6 min (bands at 15 k-points) and 6.6 min (bands at 90 k-points) on 16 vCPUs (Intel Xeon).", "Together these used 11 vCPU-hours."]}}